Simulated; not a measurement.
{"formula": "RbLiLa2O4", "space_group": "Cmcm", "property": "electric field gradients and quadrupole couplings", "method": {"name": "r²SCAN", "program": "dft", "known_error": "In our tests on 74 crystals, 83 quadrupole couplings of various elements lay typically 10% from the measured ones, and within 25% four times in five, though small ones can be far off."}, "notes": ["The gradients are for atoms at rest. Vzz is the tensor's principal value of largest size. A coupling is the size of eQVzz/h, for the isotope's tabulated quadrupole moment Q (Stone, IAEA, INDC(NDS)-0833, 2021). A site's number counts its element's sites in the structure's order.", "The remaining notes are on the crystal's structure and ground state.", "The gap in r²SCAN is typically 20 to 30% too narrow, by our tests."], "caution": "Some of these results are doubtful; see the notes after them.", "values": {"sites": {"Rb": {"Vzz_1e21_V_per_m2": 3.77, "asymmetry": 0.68, "isotope": "87Rb", "quadrupole_coupling_size_MHz": 12.2, "highest_NQR_line_MHz": 6.53}, "Li": {"Vzz_1e21_V_per_m2": 0.145, "asymmetry": 0.81, "isotope": "7Li", "quadrupole_coupling_size_MHz": 0.14, "highest_NQR_line_MHz": 0.077}, "La": {"Vzz_1e21_V_per_m2": 7.46, "asymmetry": 0.25, "Vzz_axis": "at 75° to its shortest bond (to O)", "isotope": "139La", "quadrupole_coupling_size_MHz": 37.2, "highest_NQR_line_MHz": 7.92}, "O1": {"Vzz_1e21_V_per_m2": 2.3, "asymmetry": 0.66, "isotope": "17O", "quadrupole_coupling_size_MHz": 1.43, "highest_NQR_line_MHz": 0.399}, "O2": {"Vzz_1e21_V_per_m2": -3.4, "asymmetry": 0.11, "isotope": "17O", "quadrupole_coupling_size_MHz": 2.11, "highest_NQR_line_MHz": 0.631}, "O3": {"Vzz_1e21_V_per_m2": 1.38, "asymmetry": 0.08, "isotope": "17O", "quadrupole_coupling_size_MHz": 0.856, "highest_NQR_line_MHz": 0.256}}}, "structure": {"cell": {"a": 3.705, "b": 12.389, "c": 12.033}, "sites": [["Rb", "4c", 0, 0.0993, 0.25], ["Li", "4c", 0, 0.8166, 0.25], ["La", "8f", 0, 0.3674, 0.0575], ["O", "4a", 0, 0, 0], ["O", "4c", 0, 0.3973, 0.25], ["O", "8f", 0, 0.2488, 0.6033]], "relaxed_in": "r²SCAN", "starting_structure": "a calculated one from the Alexandria database"}, "ground_state": {"method": "r²SCAN", "program": "dft", "energy_above_hull_meV_per_atom": 4, "magnetic_order": "none"}, "notes_on_the_results": {"notes": ["Where the asymmetry is near 1, Vzz's sign and axis say little."]}, "run_times": {"this_property": ["r²SCAN single point with electric field gradients (16 atoms, 180 k-points): 36 s on 4 vCPUs (Intel Xeon)."]}}